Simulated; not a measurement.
{"formula": "Ca2PtCu2", "space_group": "Immm", "property": "Bader charges", "method": {"name": "r²SCAN, with Bader's analysis of the density", "program": "our DFT code", "known_error": "In our tests on over 100 crystals, our DFT code's and VASP's mean charges of an element differed by 0.01 e in the median, and by about 0.3 e at most, in perchlorates, where our DFT code's match a calculation with all the electrons."}, "notes": ["A Bader charge is not an oxidation state: in a salt it's usually smaller, and in an alloy it also counts how the atoms share the space.", "Our own script averages the atoms' charges, and gives any maximum of the density on a bond between two like atoms of a non-metal or metalloid to those atoms.", "Electrons between the atoms, as in an electride, count as an atom's unless the density has a maximum there.", "The values leave out spin–orbit coupling."], "structure": {"cell": {"a": 4.514, "b": 4.996, "c": 8.776}, "sites": [["Ca", "4i", 0, 0, 0.3076], ["Pt", "2b", 0, 0.5, 0.5], ["Cu", "4g", 0, 0.2528, 0]], "relaxed_in": "r²SCAN", "starting_structure": "a calculated one from the Alexandria database"}, "values": {"mean_charges_e": {"Ca": 1.35, "Pt": -1.62, "Cu": -0.54}, "mean_basin_volumes_Å3": {"Ca": 14.3, "Pt": 31.3, "Cu": 19.6}}, "ground_state": {"method": "r²SCAN", "program": "our DFT code", "energy_above_hull_meV_per_atom": 48, "magnetic_order": "none"}, "run_times": {"this_property": ["Our DFT code, r²SCAN single point with Bader charges (5 atoms, 864 k-points): 19 s on 4 vCPUs (AMD EPYC)."]}}